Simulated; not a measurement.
{"film": "amorphous Ga–Zn oxide (Ga:Zn = 1:2)", "defect": "one added F", "series": "Added F atoms in amorphous Ga–Zn oxide (Ga:Zn = 1:2), from site to site", "method": "Plane-wave PAW DFT in our DFT code, at the one k-point (¼, ¼, ¼) and at the film's own fixed lattice. r²SCAN found the structures, with the middle of a smooth cutoff at 330 eV in the searches and then at 540 eV. HSE06, DD-PBE0 and HISS are single points at those structures, at 510 eV. DD-PBE0 has 1/ε∞ = 0.302 of exact exchange, by the film's calculated ε∞, and HISS is a double range-separated hybrid. An even number of electrons was relaxed without spin, and then tested for a lower magnetic state in r²SCAN, but not in the hybrids. \"HSE06, relaxed\" is no single point, but has each structure converged again in HSE06. At each charge DFT relaxed starting structures about the site. Where a first round of those gave a form of the wanted sort, with an even number of electrons, a learned potential proposed more. The lowest form of that sort was taken, which needn't be the lowest in the cell. Where hops were searched, it then settled, step by step, into any lower minimum that it reaches with its charge kept, either over less than 0.2 eV or, if that minimum is no hop away, by a way no higher than its lowest hop. The film wasn't annealed about it. Only the ion F⁻ was searched, between the film's atoms or in the place of an O that it pushes out. The first starts lay within about 3.5 Å of the chosen O, and were followed wherever they relaxed to. A formation energy has the Fermi level at the same method's conduction edge, counts F from ½F₂ at rest, and has Kumagai and Oba's correction for a charge's images. The edges are from a 2×2×2 mesh through Γ. Electrons that spread over more than a quarter of the atoms are the band's, and give no value. Atoms' charges and spins, lengths and harmonic wavenumbers are r²SCAN's, the last with all but the defect's own atoms held. A free energy adds the ideal gases, those atoms' modes and an O₂'s spin states, less the chosen O's three modes for each O of the film that those atoms include or replace, and no other change in the film's vibrations or edges. To see whether the glass itself had relaxed, each of r²SCAN's forms was undone and relaxed, which can miss a gain. A form one hop away wasn't, and may include one. It's the end of a hop that was recorded, and others may end lower. In, Ga and Zn count as bonded to O, F or N within 2.65, 2.35 and 2.5 Å, and to Cl within 0.35 more. Two anions are bonded within 2.1 Å, or 2.3 with Cl. A metal's count of O leaves out an added O₂. Its bond to O is broken or made if it passes that length by 0.15 Å on both sides. Coordinates are in Å from the middle of the defect's anions, or from the O that has most of a lone hole, as are a form's distances to the chosen site and to other forms. The film's change leaves out any atom that is added or taken out, with its bonds.", "film's_making": "The film is modelled by 7 cubic, periodic and stoichiometric cells of 156 atoms, with no surface and no hydrogen of their own. A learned potential cooled each from a melt, at 30 K/ps from 1,900 to 700 K, at no pressure. Most compositions were cooled more slowly, but those like this one then tend to crystallise. 1 more of this film's cells was dropped for beginning to crystallise. r²SCAN relaxed the cells to zero pressure, though a cube keeps a shear stress of about 1 GPa, and aged them: it put a vacancy (neutral, and +2) or a proton at each O, or a hydride beside each metal atom, relaxed, undid that and relaxed again, and kept any form that was over 0.04 eV lower with no O–O or metal–metal bond. A wider search can still find lower ones. A sputtered or ALD film isn't made so, and its structure may differ.", "known_errors": "At 30 sites of ten such defects in three compositions, r²SCAN's search was repeated with up to twice the starts and other random shakes. Of their 55 forms, 51 kept their energy within 0.05 eV. The other four differed by 0.3 to 0.5 eV (20 to 35% of r²SCAN's mean gap), two each way, so a search can miss a lower form. In cells four times as large, relaxed again in r²SCAN at the lower cutoff and with no new search, 55 formation energies moved by 0.13 eV, and 39 levels by 0.12 (root mean squares; both about 9% of that gap). Those of charged added O, of two holes and of two trapped electrons moved by up to 0.5. At the same structures, 16 r²SCAN levels differed in VASP by 0.04 eV, and 47 formation energies by 0.08 (root mean squares; 3 and 6% of that gap).", "lab_check": "No energy or level of this defect in an amorphous film was compared with a measurement, so those and their trends with composition are unchecked. In crystals, the enthalpies of making ZnF₂ and GaF₃ from their metals' oxides and F₂, with O₂ given off, were compared with measured ones, at 298 K and with r²SCAN's harmonic modes. HSE06's were 2.5% off (0.05 eV for each F; a root mean square), within our bar of 0.2 eV, r²SCAN's and DD-PBE0's 3%, and HISS's 6%. HSE06's gap of amorphous InGaZnO₄ is 21% under measured ones, and DD-PBE0's and HISS's are 8 to 9% over.", "cell": {"atoms": "Ga24 Zn48 O84", "side_Å": 12.45, "film's_density_g/cm³": 5.14}, "site": "cell 2, site 131, an O that was chosen at random, apart from its cell's others", "cell's_gap_eV": {"r²SCAN": 1.56, "HSE06": 2.76, "DD-PBE0": 3.97, "HISS": 3.69, "HSE06, relaxed": 2.79}, "calculated_static_permittivity_in_the_correction": 10.6, "charges": [{"charge": "−1", "starting_structures": "45", "it_is": "a fluoride ion", "its_anions": [{"atom": "F", "its_metals_(and_how_many_O_each_has)": "Zn at 1.99 Å (3 O), Ga at 2.01 Å (4 O), Zn at 2.12 Å (4 O)", "Bader_charge_e": -0.8}], "from_the_chosen_site_Å": 4.81, "film's_change": {"furthest_move": "O by 0.70 Å", "move_over_0.5_Å": "1 O and 1 Ga", "bonds_broken": "1 Ga–O", "bonds_made": "1 Ga–O"}, "atoms_within_3.5_Å_xyz": "F 0.00 0.00 0.00; Zn 0.56 -1.84 -0.51; Ga -2.00 0.13 0.16; Zn 0.18 1.51 -1.47; O -1.76 1.42 -1.18; O -1.66 0.10 2.05; O 1.94 1.69 -0.70; O -2.15 -1.50 -0.73; O -0.42 -2.51 1.12; O 2.44 -1.33 0.10; O -0.33 2.79 1.29; O 0.97 -1.66 -2.43; Ga -0.89 -1.49 2.61; Ga 3.09 0.31 -0.50; Zn 1.58 2.82 0.78", "its_own_atoms'_wavenumbers_cm⁻¹": [401, 345, 238], "formation_energy_eV": {"r²SCAN": -3.25, "HSE06": -3.29, "DD-PBE0": -3.89, "HISS": -4.01, "HSE06, relaxed": -3.3}, "of_which_the_images'_correction_in_r²SCAN_eV": 0.11, "to_add_for_a_free_energy_eV": {"against": "1 bar of F₂", "100 °C": 0.34}}], "note_on_the_runs": "A run of rough relaxations has up to four, with the time of all and the steps of the longest.", "run_times": ["rough r²SCAN relaxations of a search, in our DFT code, 14 runs (156 to 157 atoms): 60 to 779 s each on 4 vCPUs (AMD EPYC, Intel Xeon).", "relaxations with a learned potential, and not DFT (157 atoms): 6 s on one shared H100.", "r²SCAN relaxation and single point, in our DFT code, 2 runs (156 to 157 atoms): 145 to 346 s each on 8 vCPUs (AMD EPYC, Intel Xeon).", "single points in HSE06, DD-PBE0, HISS, with the search for lower states, in our DFT code (157 atoms): 37 s on one H100.", "HSE06 relaxation and single point, in our DFT code (157 atoms): 21 s on one H100.", "r²SCAN force constants by finite differences, in our DFT code, 2 runs (156 to 157 atoms): 193 to 196 s each on 8 vCPUs (AMD EPYC).", "the molecule F₂ in each method, with its modes, in our DFT code (2 atoms): 195 s on 8 vCPUs (AMD EPYC).", "single points in HSE06, DD-PBE0, HISS, with the search for lower states, in our DFT code (156 atoms): 1,598 s on 16 vCPUs (Intel Xeon).", "HSE06 relaxation and single point, in our DFT code (156 atoms): 1,850 s on 16 vCPUs (Intel Xeon).", "single points in r²SCAN, HSE06, DD-PBE0, HISS, with the search for lower states, in our DFT code (156 atoms): 100 s on one H100.", "single points in HSE06, with the search for lower states, in our DFT code (156 atoms): 37 s on one H100."]}